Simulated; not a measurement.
{"formula": "CaScTaIr2", "space_group": "I-4m2", "property": "electric field gradients and quadrupole couplings", "method": {"name": "r²SCAN", "program": "dft", "known_error": "These runs use's own PAW data, which differ from the ground state's."}, "notes": ["The gradients are for atoms at rest. Vzz is the tensor's principal value of largest size. A coupling is the size of eQVzz/h, for the isotope's tabulated quadrupole moment Q (Stone, IAEA, INDC(NDS)-0833, 2021).", "Spin–orbit coupling is left out, which can move the gradients at and beside Ta and Ir. In our tests it moved some heavy elements' by next to nothing, and Bi's in Bi₂Se₃ by over half."], "caution": "Some of these results are doubtful; see the notes after them.", "values": {"sites": {"Ca": {"Vzz_1e21_V_per_m2": 1.16, "asymmetry": 0.0, "isotope": "43Ca", "quadrupole_coupling_size_MHz": 1.14, "highest_NQR_line_MHz": 0.245}, "Sc": {"Vzz_1e21_V_per_m2": 3.91, "asymmetry": 0.0, "isotope": "45Sc", "quadrupole_coupling_size_MHz": 20.8, "highest_NQR_line_MHz": 4.45}, "Ta": {"Vzz_1e21_V_per_m2": 14.3, "asymmetry": 0.0, "isotope": "181Ta", "quadrupole_coupling_size_MHz": 1094, "highest_NQR_line_MHz": 234}, "Ir": {"Vzz_1e21_V_per_m2": -28.4, "asymmetry": 0.29, "Vzz_axis": "along c (towards a neighbouring Ir)", "isotope": "191Ir", "quadrupole_coupling_size_MHz": 560, "highest_NQR_line_MHz": 284}}}, "structure": {"cell": {"a": 4.369, "c": 10.952}, "sites": [["Ca", "2a", 0, 0, 0], ["Sc", "2c", 0, 0.5, 0.25], ["Ta", "2d", 0, 0.5, 0.75], ["Ir", "4e", 0, 0, 0.3819]], "relaxed_in": "r²SCAN", "starting_structure": "a calculated one from the Alexandria database"}, "ground_state": {"method": "r²SCAN", "program": "dft", "energy_above_hull_meV_per_atom": 67, "magnetic_order": "none"}, "notes_on_the_results": {"notes": ["By Löwdin's projections in the DFT code, Ir's d orbitals hold 8.06 electrons, and dxy + dx²−y² − (dxz + dyz)/2 − dz² is +0.07, with z along the axis of Vzz. These counts move charge from anions to cations, so they compare only between sites with like neighbours, and to about 0.03 electron. A positive imbalance makes Vzz more positive, but uneven p orbitals, which aren't counted, often outweigh it.", "The gradient at Ir is less sure than the known error says.", "At Ca, Sc and Ta, a coarser mesh of k-points may change the gradient by up to a quarter, or by 0.04 × 10²¹ V/m² where it is small."]}, "run_times": {"this_property": ["r²SCAN single point with electric field gradients (5 atoms, 4,000 k-points): 2.1 min on 4 vCPUs (Intel Xeon).", "r²SCAN single point with electric field gradients on a coarser k-mesh as a check (5 atoms, 1,944 k-points): 44 s on 4 vCPUs (Intel Xeon).", "r²SCAN single point (5 atoms, 864 k-points): 23 s on 4 vCPUs (AMD EPYC).", "Together these used 13 vCPU-minutes."]}}